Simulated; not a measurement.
{"step": "Ir(C2H4)2(acac)* → Ir(CH3C(O)CC(CH3)O)(C2H4)2* + H*", "covered_by": "CH3*, 10 in the cell, or 6.2 a nm²", "abbreviations": {"acac": "acetylacetonate, C5H7O2"}, "face": "Ir(111)", "about": "Part of a network of reactions for the thermal atomic layer deposition of Ir on itself. The slab was cut from the crystal at rev-vdW-DF2's lattice (a = 3.859 Å), and is 11.1 Å thick, with its lowest 67% of atoms held. In rev-vdW-DF2's tests of this slab with Cl, CO and an adatom, a finer k-mesh than the energies' moved an energy of adsorption by up to 0.02 eV (1.0%), a wider cell (where the site was the same) by 0.05 eV (2.3%), and more held layers by 0.06 eV (2.9%), where the percentages are of those energies' mean size.", "method": "Plane-wave PAW DFT in our DFT code. rev-vdW-DF2 made the structures and vibrations, from starts that learned potentials proposed, and r²SCAN+rVV10, optB88-vdW and RPBE are single points on those structures. optB88-vdW is close kin to rev-vdW-DF2, so their agreement shows little. RPBE has no dispersion, so it binds large fragments too weakly, to the slab and to each other. A star marks what is adsorbed. Energies are electronic, with no zero-point energy unless they say so. PET-MAD ran with D3 dispersion. The slab is Ir150, with its lowest 100 atoms held, in a cell of 1.61 nm² by 30 Å, with a dipole correction. Its k-mesh is 2×2 shifted for structures and 3×3 shifted for energies, which are extrapolated from a Gaussian smearing of 0.2 eV. Each energy had a search for lower electronic states. rev-vdW-DF2's also tested for a magnet, and the other methods have spin only where it found one. In a bond or a structure the slab's atoms are marked (s) and the layer's (l), and z is from the slab's highest atom under the layer alone. Atoms count as bonded within 1.22 times the sum of their covalent radii plus 0.1 Å, and hollows of different stacking aren't told apart. Wavenumbers are with the slab held still, so by the reduced mass the stretch of a bond to one of its atoms is too low, by up to about half where that atom is much the lighter. The layer is held still too, so the stretch of a heavy atom's bond to one of its light atoms can be several times too low. The layer's copies are spectators, and whatever the equation names is added to them. Every structure has that same count, which stay whole on the slab but are arranged anew, and its energy is taken against the layer alone, as its own search arranged it, which needn't be the lowest way. What is added can squeeze the spectators into the rest of a small cell, which can cost more than on a wide face at this coverage. Only a metal atom that is added, bare or in a complex, may bond to spectators, and not if one of its ligands is their like. Any other bond to one counts as another species, and so as another step. Whether such a layer would form, or last at a process's temperature, isn't tested here. Each reactant and product is at its lowest found, in a cell of its own with the whole layer. But Ir(C2H4)2(acac)* was sought by landing the free molecule, so a lower form may lie behind a barrier. A path may pass through such a form, and the values still count from the given one.", "the_layer_alone_in_rev-vdW-DF2": {"copies_by_their_bonds": {"C to 1 Ir": 10}}, "search": "The learned potential PET-MAD began 18 scans and 40 guesses with the bonds half made, tried tops in 112 further arrangements of the spectators, and refined the lowest. DFT tried 3 of its lowest paths, and a lower one may exist. Moves between sites, of the spectators too, are taken to be faster than the step.", "known_errors": ["Against 15 barriers of small molecules on Ru, Rh, Ir and NiAl, derived from measurements (three are those of functionals that match molecular beams, one of them RPBE), the mean absolute error was 0.41 eV (46% of the mean size) in rev-vdW-DF2, 0.50 (55%) in r²SCAN+rVV10, 0.35 (39%) in optB88-vdW and 0.16 (18%) in RPBE. On average rev-vdW-DF2 put the 7 from the gas 0.56 eV (77%) too low, the 5 splittings on the surface 0.29 eV (31%) too low and the 3 recombinations 0.28 eV (22%) too high. In rev-vdW-DF2, 29 differences between them of over 0.2 eV (0.87 on average) were 58% off, and 86% had the right sign. So rev-vdW-DF2 missed our pass mark (0.2 eV and 25%, with differences under 50% off and 85% right in sign). RPBE met it. Trends between faces are barely tested. No measured case had a halogen, a precursor or a large ligand, or was on Mo or a silicide.", "In all 26 whole reactions that were checked against tabulated enthalpies (of metal halides, carbonyls and RuO₄), all four methods put the way from the gaseous precursor to the film too far uphill, by a mean 1.6 to 1.9 eV a molecule (47% to 57% of the mean size). Their spread doesn't show this error, and how it's shared among the steps is unknown.", "That check is of clean faces. Among spectators only two values were checked, water's binding among O on Ru and CO's barrier to burning among O on Rh (with 0.44 of a layer, against the measured 0.5), and the mean absolute error was 0.18 eV (20% of the mean size) in rev-vdW-DF2, 0.33 (37%) in r²SCAN+rVV10, 0.18 (21%) in optB88-vdW and 0.27 (30%) in RPBE. These are too few for a pass.", "A lower arrangement may exist. A fragment that is no step's reactant has seldom had such a start.", "Of 161 random states and tops on covered faces, a search twice as long from another seed found one lower by over 0.1 eV for 29 (18%), by 1.12 eV at most, and only a higher one for 25. It found one for 1 of the 2 that had none.", "In 14 random cases with no spin in the narrower cells, VASP's r²SCAN+rVV10 gave the saddles' heights over their two ends within 0.008 eV of this program's on average (1.0% of their mean size), and 0.04 eV at worst."], "outcome": "The top is a saddle that was converged on DFT's forces, with a negative curvature along its mode. DFT relaxations from its two sides gave the structures before and after it. Those could stop at 0.05 eV/Å, so either may be a shelf and no true minimum.", "top_above_the_reactants_eV": {"covered": {"rev-vdW-DF2": 1.35, "r²SCAN+rVV10": 0.84, "optB88-vdW": 1.68, "RPBE": 3.92, "range": "3.08 eV, 158% of their mean size (0.84 eV without RPBE)"}, "clean": {"rev-vdW-DF2": 0.67, "r²SCAN+rVV10": 0.67, "optB88-vdW": 0.78, "RPBE": 0.61}}, "top_above_the_free_molecule_eV": {"covered": {"rev-vdW-DF2": 0.63, "r²SCAN+rVV10": -0.01, "optB88-vdW": 0.71, "RPBE": 4.27, "range": "4.28 eV, 305% of their mean size (0.72 eV without RPBE)", "signs": "too near zero to tell"}, "clean": {"rev-vdW-DF2": -1.81, "r²SCAN+rVV10": -2.38, "optB88-vdW": -1.7, "RPBE": 0.94}}, "rise_of_the_top_from_the_clean_face_eV": {"rev-vdW-DF2": 2.44, "r²SCAN+rVV10": 2.37, "optB88-vdW": 2.41, "RPBE": 3.33, "range": "0.96 eV, 36% of their mean size (0.07 eV without RPBE)", "signs": "agree"}, "rates": {"about": "By transition-state theory, at kT/h over the highest in free energy of the top and the two sides, with no tunnelling, diffusion or count of equivalent paths. Where two fragments meet, a constant is per site, and is to be multiplied by both coverages. The adsorbate's atoms vibrate harmonically on a rigid slab, with imaginary modes and those under 50 cm⁻¹ raised to that, which understates the entropy of what is loosely bound. They leave out the layer's own vibrations and the entropy of its arrangements. The products apart have no energy here, so no rise to them is counted.", "°C": [200, 300, 400], "forward": {"rev-vdW-DF2_zero_point_change_to_the_top_eV": -0.18, "rev-vdW-DF2_prefactor_over_the_top_at_300_°C_per_s": "2.5e+10", "log10_rate_constant_per_s": {"rev-vdW-DF2": [-2.0, 0.1, 1.7], "r²SCAN+rVV10": [3.4, 4.6, 5.5], "optB88-vdW": [-5.6, -2.8, -0.8], "RPBE": [-29.3, -22.4, -17.5], "range": [32.7, 27.0, 23.0], "range_without_RPBE": [9.0, 7.4, 6.3]}}, "from_the_gas": {"about": "Of an ideal gas that is trapped at every collision, and then either leaves or takes this step, on 15 sites a nm². It assumes a free way to where the path begins, which may be a ready hole in the layer, so the real chance may be orders of magnitude lower.", "collisions_per_site_and_s_at_10_Pa": [4300.0, 3900.0, 3600.0], "log10_chance_per_collision_if_the_way_in_is_free": {"rev-vdW-DF2": [-13.3, -12.3, -11.5], "r²SCAN+rVV10": [-6.5, -6.6, -6.7], "optB88-vdW": [-14.1, -12.9, -12.1], "RPBE": [-52.1, -44.3, -38.7], "range": [45.6, 37.7, 32.0], "range_without_RPBE": [7.6, 6.3, 5.4]}}}, "in_rev-vdW-DF2": {"apart": {"Ir(C2H4)2(acac)*": "it lies clear of the slab"}, "along_the_path": {"before": {"eV_against_the_top_on_the_structures_mesh": -0.48, "parting_C20–H21_Å": 1.12, "bonded": "C to 1 Ir (×2); O to 1 Ir"}, "top": {"eV_against_the_top_on_the_structures_mesh": 0.0, "parting_C20–H21_Å": 1.57, "bonded": "C to 2 Ir; H to 1 Ir; C to 1 Ir; O to 1 Ir"}, "after": {"eV_against_the_top_on_the_structures_mesh": -0.3, "parting_C20–H21_Å": 2.31, "bonded": "C to 2 Ir; H to 1 Ir; C to 1 Ir; O to 1 Ir"}}, "at_the_top": {"bonds_to_the_slab_Å": {"C20–Ir(s)": [2.1, 2.33], "H21–Ir(s)": [1.65], "C22–Ir(s)": [2.09], "O27–Ir(s)": [2.33]}, "own_bonds_Å": {"Ir1–C2": 2.1, "Ir1–C5": 2.09, "C2–C5": 1.42, "Ir1–C8": 2.1, "Ir1–C11": 2.12, "C8–C11": 1.42, "C14–C18": 1.49, "Ir1–O19": 2.11, "C18–O19": 1.27, "C18–C20": 1.47, "C20–C22": 1.52, "C22–C23": 1.52, "Ir1–O27": 2.06, "C22–O27": 1.43}, "bader_charge_e": -0.29, "bader_charges_e": {"Ir1": 0.79, "C2": -0.1, "C5": -0.07, "C8": -0.08, "C11": -0.08, "C14": 0.0, "C18": 0.8, "O19": -1.09, "C20": -0.2, "C22": 0.39, "C23": 0.01, "O27": -0.97}, "work_function_eV": {"the_layer_alone": 4.96, "with_it": 4.49}, "wavenumbers_cm-1": "770i 45 49 84 99 103 116 128 160 171 195 203 214 235 250 258 270 279 313 317 378 443 460 465 490 524 537 539 583 595 619 693 750 789 804 807 816 851 897 921 923 968 972 986 988 994 1011 1022 1066 1118 1181 1186 1193 1208 1234 1332 1336 1365 1398 1404 1412 1423 1432 1443 1468 1483 1940 2835 2916 2959 2971 2976 2997 3005 3007 3042 3047 3067 3083 3090 3102", "to_the_nearest_spectators_Å": ["H24–H(l) 1.97", "H15–H(l) 2.10", "H16–H(l) 2.14"], "structure_Å": "Ir1 0.00 0.00 3.91; C2 2.10 -0.01 3.98; H3 2.54 -0.75 4.65; H4 2.52 -0.01 2.97; C5 1.59 1.22 4.51; H6 1.62 1.43 5.58; H7 1.61 2.11 3.88; C8 -0.11 -1.62 5.25; H9 0.82 -2.18 5.32; H10 -0.99 -2.23 4.98; C11 -0.29 -0.41 5.97; H12 0.50 -0.05 6.62; H13 -1.30 -0.10 6.27; C14 -4.34 0.21 3.12; H15 -4.50 -0.68 3.74; H16 -4.67 1.09 3.69; H17 -4.95 0.18 2.20; C18 -2.89 0.38 2.83; O19 -2.10 -0.07 3.72; C20 -2.37 1.11 1.66; H21 -3.40 2.31 1.70; C22 -1.04 1.81 1.86; C23 -1.11 2.85 2.97; H24 -0.12 3.23 3.22; H25 -1.75 3.69 2.67; H26 -1.54 2.40 3.89; O27 0.04 0.90 2.06; Ir(s) -2.24 -0.04 -0.08; Ir(s) -3.55 2.32 0.05; Ir(s) -0.81 2.42 -0.12; Ir(s) 0.52 0.04 -0.05; H(l) 0.14 5.08 2.57; H(l) -4.80 -2.15 2.26; H(l) -5.37 2.72 2.49"}}, "notes": ["Ir(C2H4)2(acac)* is bound differently on the clean face (Ir to 3 Ir; C to 1 Ir (×2); O to 1 Ir), so the two faces' values are of unlike states.", "The two faces' tops are bound in unlike ways, so their difference includes a change of path.", "In RPBE the reactant lies above the free molecule at this structure, so barriers and rates from that state mean little there."], "doubts": ["Some of these results are doubtful; see the notes after them."], "notes_on_the_results": {"doubts": ["On PET-MAD 23 of 112 starts of Ir(C2H4)2(acac)* on the clean face broke up, so it may split as it lands. Its state is only the lowest that stayed whole."]}, "run_times": ["a search for a fragment's layers with the learned potential PET-MAD (250 atoms): 11,348 s on 16 vCPUs (AMD EPYC).", "anneals by molecular dynamics, and relaxations with a learned potential, and not DFT (190 atoms): 142 s on one shared H100.", "relaxations with a learned potential, and not DFT (190 atoms): 3 s on one shared H100.", "rev-vdW-DF2 relaxation of a slab in our DFT code, 4 runs (190 atoms): 348 to 913 s each on 16 vCPUs (AMD EPYC, Intel Xeon).", "a run of our DFT code that needed more memory, 2 runs (190 atoms): 370 to 576 s each on 16 vCPUs (AMD EPYC).", "rev-vdW-DF2 single point on a slab in our DFT code, with a search for lower electronic states, 3 runs (190 to 217 atoms): 794 to 1,709 s each on 32 vCPUs (AMD EPYC, Intel Xeon).", "a search for a fragment's poses with the learned potential PET-MAD (177 atoms): 3,212 s on 16 vCPUs (AMD EPYC).", "a search for a step's saddles with the learned potential PET-MAD, 2 runs (177 to 217 atoms): 1,597 to 4,034 s each on 16 vCPUs (AMD EPYC).", "a search for a fragment's poses among spectators with the learned potential PET-MAD (217 atoms): 2,975 s on 16 vCPUs (AMD EPYC).", "rev-vdW-DF2 search for a saddle and its ends in our DFT code, with the learned potential PET-MAD choosing the steps (217 atoms): 2,656 s on 16 vCPUs (AMD EPYC).", "r²SCAN+rVV10 single point on a slab in our DFT code, with a search for lower electronic states (190 atoms): 597 s on 16 vCPUs (AMD EPYC).", "optB88-vdW single point on a slab in our DFT code, with a search for lower electronic states (190 atoms): 308 s on 16 vCPUs (Intel Xeon).", "RPBE single point on a slab in our DFT code, with a search for lower electronic states (190 atoms): 218 s on 16 vCPUs (AMD EPYC).", "rev-vdW-DF2 single point on a slab in our DFT code, with a search for lower electronic states (190 atoms): 106 s on 16 vCPUs (Intel Xeon).", "r²SCAN+rVV10 single point on a slab in our DFT code, with a search for lower electronic states (217 atoms): 410 s on 32 vCPUs (AMD EPYC).", "optB88-vdW single point on a slab in our DFT code, with a search for lower electronic states (217 atoms): 146 s on 32 vCPUs (AMD EPYC).", "RPBE single point on a slab in our DFT code, with a search for lower electronic states (217 atoms): 114 s on 32 vCPUs (AMD EPYC).", "rev-vdW-DF2 force constants of an adsorbate by finite differences in our DFT code, 5 runs (217 atoms): 1,578 to 2,472 s each on 16 vCPUs (AMD EPYC, Intel Xeon)."]}